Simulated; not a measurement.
{"formula": "K5GaSn2", "space_group": "P2_1/m", "property": "electric field gradients and quadrupole couplings", "method": {"name": "r²SCAN", "program": "dft", "known_error": "In our tests on 74 crystals, 83 quadrupole couplings of various elements lay typically 10% from the measured ones, and within 25% four times in five, though small ones can be far off."}, "notes": ["The gradients are for atoms at rest. Vzz is the tensor's principal value of largest size. A coupling is the size of eQVzz/h, for the isotope's tabulated quadrupole moment Q (Stone, IAEA, INDC(NDS)-0833, 2021). A site's number counts its element's sites in the structure's order.", "Spin–orbit coupling is left out, which can move the gradients at and beside Sn. In our tests it moved some heavy elements' by next to nothing, and Bi's in Bi₂Se₃ by over half."], "caution": "The crystal's structure or ground state is in some doubt; see the notes after the results.", "values": {"sites": {"K1": {"Vzz_1e21_V_per_m2": 2.94, "asymmetry": 0.41, "isotope": "39K", "quadrupole_coupling_size_MHz": 4.29, "highest_NQR_line_MHz": 2.2}, "K2": {"Vzz_1e21_V_per_m2": 2.22, "asymmetry": 0.22, "isotope": "39K", "quadrupole_coupling_size_MHz": 3.24, "highest_NQR_line_MHz": 1.63}, "K3": {"Vzz_1e21_V_per_m2": -1.23, "asymmetry": 0.33, "isotope": "39K", "quadrupole_coupling_size_MHz": 1.79, "highest_NQR_line_MHz": 0.911}, "Ga": {"Vzz_1e21_V_per_m2": -15.6, "asymmetry": 0.02, "Vzz_axis": "towards a neighbouring Sn", "isotope": "69Ga", "quadrupole_coupling_size_MHz": 64.6, "highest_NQR_line_MHz": 32.3}, "Sn1": {"Vzz_1e21_V_per_m2": 3.09, "asymmetry": 0.1}, "Sn2": {"Vzz_1e21_V_per_m2": 4.95, "asymmetry": 0.75}}}, "structure": {"cell": {"a": 6.403, "b": 10.92, "c": 9.879, "beta": 100.8}, "sites": [["K", "2e", 0.049, 0.25, 0.4939], ["K", "4f", 0.1919, 0.5818, 0.8945], ["K", "4f", 0.4024, 0.5781, 0.3064], ["Ga", "2e", 0.3081, 0.25, 0.1041], ["Sn", "2e", 0.1236, 0.25, 0.8533], ["Sn", "2e", 0.5111, 0.25, 0.3507]], "relaxed_in": "r²SCAN", "starting_structure": "a guess, made by putting other elements into another crystal's structure, and relaxing or resizing it with learned potentials"}, "ground_state": {"method": "r²SCAN", "program": "dft", "energy_above_hull_meV_per_atom": 0, "magnetic_order": "none"}, "notes_on_the_results": {"notes": ["By Löwdin's projections, Ga's p orbital along the axis of Vzz holds 0.85 electrons, and the two across it 0.74 each on average. These counts move charge from anions to cations, so they compare only between sites with like neighbours, and to about 0.03 electron. In our tests an imbalance of under 0.2 electron followed the gradient poorly.", "The remaining notes are on the crystal's structure and ground state.", "In r²SCAN, a gap as narrow as this crystal's is often half the real one, or less."]}, "run_times": {"this_property": ["r²SCAN single point with electric field gradients (16 atoms, 60 k-points): 16 s on 16 vCPUs (Intel Xeon).", "r²SCAN single point (16 atoms, 60 k-points): 28 s on 16 vCPUs (Intel Xeon).", "Together these used 12 vCPU-minutes."]}}